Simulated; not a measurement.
{"formula": "CdO", "space_group": "F-43m", "property": "dielectric response", "method": {"name": "r²SCAN perturbation theory, at 0 K", "program": "dft", "known_error": "In our tests against measurements, in r²SCAN, electronic permittivities were typically 5% off (81 crystals)."}, "notes": ["The remaining notes are on the crystal's structure and ground state.", "The gap of an oxide of Zn, Cd, In or tetravalent Sn in r²SCAN is often half the real one."], "caution": "Some of these results are doubtful; see the notes after them.", "values": {"static_permittivity": null, "electronic_permittivity": null, "ionic_permittivity": null, "refractive_index": null, "principal_refractive_indices": null, "birefringence": null, "reflectance_below_the_gap": null, "electronic_polarisability_Å3_per_formula_unit": null, "static_permittivity_tensor": null, "electronic_permittivity_tensor": null, "born_charges_e": null, "infrared_active_frequencies_cm-1": null, "permittivity_that_each_adds": null, "other_optical_frequencies_cm-1": null, "highest_polar_longitudinal_frequency_cm-1": null}, "structure": {"cell": {"a": 5.072}, "sites": [["Cd", "4a", 0, 0, 0], ["O", "4c", 0.25, 0.25, 0.25]], "relaxed_in": "r²SCAN", "starting_structure": "a calculated one from the Open Quantum Materials Database"}, "ground_state": {"method": "r²SCAN", "program": "dft", "energy_above_hull_meV_per_atom": 93, "magnetic_order": "none"}, "notes_on_the_results": {"notes": ["The k-mesh may be coarse for the vibrations. It wasn't refined further, since a small error in their forces would change the static permittivity by under 4%.", "The numbers that follow are only as calculated, and are too unsure to count as results. In r²SCAN the gap is only 0.06 eV, under our limit of 0.1 eV, below which the response to a field may not be converged.", "Electronic permittivity ε∞, with the ions held: 11.31. Well below the gap and above the vibrations, the mean gives a refractive index of 3.362. The least direct gap is only 0.06 eV in r²SCAN, whose gaps are usually too narrow, so the electronic permittivity and the figures that grow with it may be too large. In our tests r²SCAN's ε∞ was 7% above measurement in GaAs, but 29% in Cu₂O, whose band edge has d states.", "Born charges in e, as means over directions: Cd +2.41, O −2.41.", "Static permittivity, with the ions free and the cell held: 16.8. The ions' part of the static permittivity comes from the vibration at 338 cm⁻¹, whose kinetic energy is 88% O and 12% Cd.", "Optical vibrations at Γ, without the longitudinal shift, in cm⁻¹: 338* (×3). Those marked * are infrared-active. With the field that a long polar wave brings, the highest frequency in any direction is 412 cm⁻¹.", "The remaining notes are on the crystal's structure and ground state.", "The crystal lies 93 meV per atom above another structure of this formula, a measured one (COD 9006671) in space group Fm-3m."]}, "run_times": {"this_property": ["r²SCAN DFPT Γ-point phonons, permittivity and Born charges with their ground state (2 atoms, 11×11×11 k-mesh, 27×27×27 k-mesh for the density and further k-points of its own for the field's response): 25 s on 4 vCPUs (AMD EPYC)."]}}